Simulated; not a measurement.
{"film": "amorphous InGaZnO₄", "defect": "one H in an oxygen vacancy", "method": "Plane-wave PAW DFT in VASP 6.6.1, with the potentials In_d, Ga_d_GW, Zn, O and H, at 450 eV, in a periodic amorphous cell of about 72 metal atoms, made self-consistent at the one k-point (¼, ¼, ¼). Each run begins with a rough one in PBEsol, which in a charged cell gives a BRMIX warning, as it starts from neutral atoms. Every run is a single point at a structure that r²SCAN relaxed in our DFT code, in a cell that a learned potential had quenched. A defect's structure is a minimum from a search about one site. It needn't be the lowest there, nor its charge the stable one. The cell has one defect for about 100 O, and a uniform background cancels any charge. Its O are matched to the perfect film's by the least movement, which also names any vacant site, and a distance from the defect is from the nearest of that site and its H. r²SCAN and LAK are meta-GGAs, and HSE06 is a screened hybrid. A shift is a core electron's binding energy, as XPS sees it, less its element's mean in the perfect cell. An initial-state shift has no hole, and is that of the depth of r²SCAN's 1s level, for the metals too. A shift with the hole comes from the cost in total energy of taking an electron from one atom's O 1s, In 3d, Ga 2p or Zn 2p shell and out of the cell, while the valence electrons relax, without spin, and the atoms and the other core electrons are held. That cost less the 1s level's depth is set against its mean over eight O, or two atoms of that metal, drawn at random from the perfect cell, and the difference is added to the initial-state shift. A defect's cell is aligned with the perfect one on the levels of the half of the atoms that lie furthest from the defect. The atoms described are any hydroxyl's O, the nearest metal to any H on metal and, where electrons are trapped, the nearby metal or pair of metals whose spheres gain most s electrons in r²SCAN. Beside an H, those must also match the metals that hold the electrons in our DFT code. If that leaves no O or no metal, the most changed one is added, which is that within 4 Å whose 1s level the defect moves most, up or down. In, Ga and Zn count as bonded to O within 2.65, 2.35 and 2.5 Å, and to H within 2.45, 2.2 and 2.25, and H to O within 1.3.", "film's_making": "The film is modelled by 8 cubic, periodic and stoichiometric cells of 168 atoms, with no surface and no hydrogen of their own. A learned potential cooled each from a melt, at 10 K/ps from 1,900 to 700 K, at no pressure. r²SCAN relaxed the cells to zero pressure, though a cube keeps a shear stress of about 1 GPa, and aged them: it put a vacancy (neutral, and +2) or a proton at each O, or a hydride beside each metal atom, relaxed, undid that and relaxed again, and kept any form that was over 0.04 eV lower with no O–O or metal–metal bond. A wider search can still find lower ones. A sputtered or ALD film isn't made so, and its structure may differ.", "known_errors": "An initial-state shift can have the wrong sign beside a defect: in our first 450 or so defects, r²SCAN's hole added 0.4 to 1.0 eV at a hydroxyl, and took 0.3 to 1.0 eV from a metal with trapped electrons, 0.2 ± 0.1 from a hydride's metal and 0.1 ± 0.2 from an O beside a vacancy. Beside a charged defect that was alone, with no free carriers, the shifts would be roughly 0.2 eV higher for each positive charge and lower for each negative one, which can be 100% of them, and that isn't added. The few drawn atoms leave the zero of the shifts with a hole unsure by about 0.04 eV, or 8% of a shift of 0.5 eV. In five defects' cells, a cutoff of 600 eV or four k-points moved r²SCAN's shifts by at most 0.01 eV, or 2% of their mean size. Between gases, such shifts were within about 5% of those of PySCF with all electrons, though each metal had only two or three gases. No larger cell was tried, and no second code has repeated a film.", "lab_check": "Against hydroxyls' measured O 1s shifts in eight crystalline hydroxides and oxyhydroxides, r²SCAN's were 14% (0.16 eV) off on average, mostly too small, which passes our bar of 25%. LAK's and HSE06's were 12% off. In amorphous InGaZnO₄, ZnGa₂O₄ and ZnAl₂O₄, seven separations of O 1s from a metal's line, less the same in that metal's own oxide, were 92% (0.23 eV) off in r²SCAN, which misses that bar, though the sources themselves scatter by 0.1 to 0.3 eV. The shifts of metal–metal bonds in GaSe and InSe had the right sign and were 33% too small, but are too few for a test. No shift at a vacancy or a hydride was checked.", "series": "XPS shifts: single H atoms in oxygen vacancies in amorphous InGaZnO₄", "cell": {"name": "cell 4, site 130", "atoms_with_no_defect": "In24 Ga24 Zn24 O96", "side_Å": 12.96, "film's_density_g/cm³": 5.84}, "charge": "+1", "hydrogen_is": "H on metal", "metals_about_the_vacant_site_in_the_perfect_film": "Ga2Zn", "atoms_within_4_Å_of_the_defect_or_described_below,_by_their_numbers_in_this_cell,_xyz_in_Å": "the vacant site: -0.57 -1.34 0.24; H 167: 0.00 0.00 0.00; Zn 70: 1.45 -0.72 -0.35; Zn 66: -0.37 1.31 0.97; O 154: -2.43 -1.29 0.23; Ga 29: -1.96 -2.52 -1.06; Ga 25: -2.19 -0.97 2.04; O 159: -1.07 -3.73 -0.03; O 96: -0.75 0.10 2.57; O 83: -2.10 1.68 0.22; O 107: 1.16 -0.33 -2.42; O 118: 1.77 -1.54 1.62; O 165: 2.74 0.71 0.03; Ga 47: 0.85 -0.80 3.04; Zn 59: -0.57 -0.36 -3.13; O 143: 2.12 -2.60 -0.98; O 120: -1.70 -1.86 -2.75; O 145: 0.29 3.10 1.21; Ga 32: -2.03 2.25 -1.49; O 133: -2.40 -2.66 2.80; In 19: 0.87 -4.32 -0.60; Zn 57: -2.17 -4.11 1.49; O 85: -0.43 2.79 -2.18; In 21: -3.77 0.41 0.01; O 121: 1.98 0.62 3.33; Zn 50: 0.52 3.86 -0.63; Ga 38: 2.42 -3.23 2.04; O 91: -3.73 0.03 2.20; O 139: -3.22 0.96 -2.16", "atoms": [{"line": "O 1s of atom 91", "is": "the most changed O within 4 Å", "neighbours_(and_how_many_O_each_metal_has)": "Ga at 1.84 Å (4 O), In at 2.17 Å (6 O), In at 2.22 Å (6 O), In at 2.59 Å (6 O)", "from_the_defect_Å": 3.96, "in_the_perfect_film": "Ga at 1.93 Å (5 O), In at 2.16 Å (6 O), In at 2.20 Å (6 O)", "moved_from_there_Å": 0.36, "initial-state_shift_in_r²SCAN_eV": -0.03, "of_which_the_change_from_the_perfect_film_eV": 0.44, "shift_with_the_hole_eV": {"r²SCAN": -0.1, "LAK": -0.07, "HSE06": -0.1}}, {"line": "Zn 2p of atom 70", "is": "the nearest metal to an H on metal", "neighbours": "O at 1.97, 2.09, 2.13 and 2.16 Å; H at 1.65 Å; nearest metal Zn at 3.03 Å", "from_the_defect_Å": 1.65, "in_the_perfect_film": "O at 1.95, 2.02, 2.13, 2.16 and 2.18 Å; nearest metal In at 3.16 Å", "moved_from_there_Å": 0.24, "initial-state_shift_in_r²SCAN_eV": 0.11, "of_which_the_change_from_the_perfect_film_eV": 0.53, "shift_with_the_hole_eV": {"r²SCAN": -0.07, "LAK": -0.09, "HSE06": -0.09}}], "other_atoms_within_4_Å": {"columns": "the atom (and its neighbours), its distance from the defect in Å, its initial-state shift in r²SCAN, and the change in that from the perfect film, in eV", "rows": ["Zn 66 (3 O and 1 H, was 4 O) 1.67 0.24 0.06", "O 154 (InGa2, was InGa3) 1.86 0.16 0.42", "Ga 29 (4 O) 2.24 0.41 0.52", "Ga 25 (4 O, was 5 O) 2.45 0.46 0.30", "O 159 (InGaZn) 2.46 0.28 0.41", "O 96 (Ga2Zn2) 2.68 1.00 0.40", "O 83 (InGaZn) 2.70 -0.56 -0.27", "O 107 (InZn3) 2.71 0.31 -0.02", "O 118 (InGa2Zn) 2.72 0.32 -0.01", "O 165 (InGaZn) 2.83 -0.16 0.02", "Ga 47 (4 O) 3.18 0.01 0.02", "Zn 59 (3 O) 3.21 0.89 0.09", "O 143 (In2GaZn) 3.21 0.24 0.23", "O 120 (In2GaZn) 3.24 0.56 0.19", "O 145 (GaZn2, was InGaZn2) 3.34 0.04 -0.30", "Ga 32 (4 O) 3.38 -0.03 -0.06", "O 133 (Ga2Zn2) 3.41 0.97 0.27", "In 19 (5 O) 3.41 -0.15 0.08", "Zn 57 (4 O) 3.43 0.21 0.20", "O 85 (Ga2Zn) 3.56 0.36 -0.01", "In 21 (6 O) 3.66 -0.23 -0.05", "O 121 (InGaZn) 3.92 -0.16 0.22", "Zn 50 (4 O) 3.95 0.07 -0.02", "Ga 38 (4 O) 3.96 -0.12 -0.03", "O 139 (In2GaZn) 3.99 0.13 0.08"]}, "initial-state_shifts_in_r²SCAN_of_the_cell's_95_O": {"mean_change_from_the_perfect_film_of_the_15_within_4_Å_eV": 0.14, "greatest_eV": {"here": 1.08, "at_the_same_sites_in_the_perfect_film": 1.13}, "number_over_+0.8_eV": {"here": 4, "at_the_same_sites_in_the_perfect_film": 1}}, "rough_addition_to_the_shifts_beside_the_defect_if_it_were_alone,_with_no_background_or_free_carriers,_as_a_point_charge_in_the_film's_calculated_static_permittivity_eV": 0.2, "mean_seconds_for_one_hole_on_16_vCPUs,_with_the_last_two_starting_from_r²SCAN's_orbitals": {"the start in PBEsol": 312, "r²SCAN": 432, "LAK": 565, "HSE06": 2761}, "run_times": ["r²SCAN ground state, with core levels and field gradients, in VASP, 2 runs (168 atoms): 769 to 1,881 s each on 16 vCPUs (AMD EPYC, Intel Xeon).", "single points with a core hole in r²SCAN, then LAK, then HSE06, in VASP, 2 runs (168 atoms): 3,901 to 4,239 s each on 16 vCPUs (AMD EPYC).", "LAK ground state, with core levels and field gradients, in VASP (168 atoms): 904 s on 16 vCPUs (AMD EPYC).", "HSE06 ground state, with core levels and field gradients, in VASP (168 atoms): 1,869 s on 16 vCPUs (Intel Xeon)."]}